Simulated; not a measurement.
{"formula": "CeZnAsN", "space_group": "R-3m", "property": "electric field gradients and quadrupole couplings", "method": {"name": "r²SCAN", "program": "dft", "known_error": "In our tests on 74 crystals, 83 quadrupole couplings of various elements lay typically 10% from the measured ones, and within 25% four times in five, though small ones can be far off."}, "notes": ["The gradients are for atoms at rest. Vzz is the tensor's principal value of largest size. A coupling is the size of eQVzz/h, for the isotope's tabulated quadrupole moment Q (Stone, IAEA, INDC(NDS)-0833, 2021).", "Spin–orbit coupling is left out, which can move the gradients at and beside Ce. In our tests it moved some heavy elements' by next to nothing, and Bi's in Bi₂Se₃ by over half."], "caution": "The crystal's structure or ground state is in some doubt; see the notes after the results.", "values": {"sites": {"Ce": {"Vzz_1e21_V_per_m2": null}, "Zn": {"Vzz_1e21_V_per_m2": 2.75, "asymmetry": 0.0, "isotope": "67Zn", "quadrupole_coupling_size_MHz": 8.12, "highest_NQR_line_MHz": 2.44}, "As": {"Vzz_1e21_V_per_m2": 2.51, "asymmetry": 0.0, "Vzz_axis": "along c (towards a neighbouring Zn)", "isotope": "75As", "quadrupole_coupling_size_MHz": 18.9, "highest_NQR_line_MHz": 9.45}, "N": {"Vzz_1e21_V_per_m2": -0.68, "asymmetry": 0.0, "isotope": "14N", "quadrupole_coupling_size_MHz": 0.338, "highest_NQR_line_MHz": 0.253}}}, "structure": {"cell": {"a": 4.004, "c": 31.461}, "sites": [["Ce", "6c", 0, 0, 0.1227], ["Zn", "6c", 0, 0, 0.3045], ["As", "6c", 0, 0, 0.3878], ["N", "6c", 0, 0, 0.1939]], "relaxed_in": "r²SCAN", "starting_structure": "a calculated one, made by putting other elements into a structure from the Materials Project or the Crystallography Open Database and relaxing it with the learned potential PET-OMat"}, "ground_state": {"method": "r²SCAN", "program": "dft", "energy_above_hull_meV_per_atom": 0, "magnetic_order": "none"}, "notes_on_the_results": {"notes": ["In 10²¹ V/m², Vzz comes out as +2.15 (asymmetry 0.00) at Ce. That isn't given as a value, since the f shell may be partly filled, and this calculation can't be relied on for which of its orbitals are filled.", "By Löwdin's projections, As's p orbital along the axis of Vzz holds 1.45 electrons, and the two across it 1.48 each on average. These counts move charge from anions to cations, so they compare only between sites with like neighbours, and to about 0.03 electron. In our tests an imbalance of under 0.2 electron followed the gradient poorly.", "The remaining notes are on the crystal's structure and ground state.", "In r²SCAN, a gap as narrow as this crystal's is often half the real one, or less."]}, "run_times": {"this_property": ["r²SCAN single point with electric field gradients (8 atoms, 338 k-points): 29 s on 4 vCPUs (Intel Xeon).", "r²SCAN single point (8 atoms, 338 k-points): 26 s on 4 vCPUs (Intel Xeon).", "Together these used 3.7 vCPU-minutes."]}}